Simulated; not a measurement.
{"step": "cyclo[C(O)CHCH2CHCHCHCHCH]* + O* → cyclo[C(O)CCH2CHCHCHCHCH]* + OH*", "face": "Rh(100)", "about": "Part of a network of reactions for the thermal atomic layer deposition of Rh on itself. The slab was cut from the crystal at rev-vdW-DF2's lattice (a = 3.811 Å), and is 7.6 Å thick, with its lowest 60% of atoms held. In rev-vdW-DF2 its surface energy is 14% above that of the lowest face that was tried, (111). In rev-vdW-DF2's tests of this slab with Cl, CO and an adatom, a finer k-mesh than the energies' moved an energy of adsorption by up to 0.01 eV (0.6%), a wider cell (where the site was the same) by 0.007 eV (0.4%), and more held layers by 0.02 eV (1.1%), where the percentages are of those energies' mean size.", "method": "Plane-wave PAW DFT in our DFT code. rev-vdW-DF2 made the structures and vibrations, from starts that learned potentials proposed, and r²SCAN+rVV10, optB88-vdW and RPBE are single points on those structures. optB88-vdW is close kin to rev-vdW-DF2, so their agreement shows little, and RPBE has no dispersion, so it binds large fragments too weakly. A star marks what is adsorbed. Each fragment is alone in its cell on a clean face, where a film that grows is crowded and rough. Energies are electronic, with no zero-point energy unless they say so. The slab is Rh125, with its lowest 75 atoms held, in a cell of 1.82 nm² by 25 Å, with a dipole correction. Its k-mesh is 2×2 shifted for structures and 3×3 shifted for energies, which are extrapolated from a Gaussian smearing of 0.2 eV. Each energy had a search for lower electronic states. rev-vdW-DF2's also tested for a magnet, and the other methods have spin only where it found one. Wavenumbers are with the slab held still, so by the reduced mass the stretch of a bond to one of its atoms is too low, by up to about half where that atom is much the lighter. Reactants and products are each at their lowest found, and apart, from runs that aren't among those timed here. Atoms count as bonded within 1.22 times the sum of their covalent radii plus 0.1 Å, and hollows of different stacking aren't told apart.", "search": "The learned potential PET-MAD began 18 scans and 40 guesses with the bonds half made, and refined the lowest, which it also tried at 24 other places. Another learned potential climbed from 32 copies of the lowest tops. DFT tried 1 of the lowest paths, and a lower one may exist. Moves between sites and conformers are taken to be faster than the step. One calculator jumped between all these structures, which is the likely cause of any warning on its trajectory's energy.", "known_errors": ["Against 15 barriers of small molecules on Ru, Rh, Ir and NiAl, derived from measurements (three are those of functionals that match molecular beams, one of them RPBE), the mean absolute error was 0.41 eV (46% of the mean size) in rev-vdW-DF2, 0.50 (55%) in r²SCAN+rVV10, 0.35 (39%) in optB88-vdW and 0.16 (18%) in RPBE. On average rev-vdW-DF2 put the 7 from the gas 0.56 eV (77%) too low, the 5 splittings on the surface 0.29 eV (31%) too low and the 3 recombinations 0.28 eV (22%) too high. In rev-vdW-DF2, 29 differences between them of over 0.2 eV (0.87 on average) were 58% off, and 86% had the right sign. So rev-vdW-DF2 missed our pass mark (0.2 eV and 25%, with differences under 50% off and 85% right in sign). RPBE met it. Trends between faces are barely tested. No measured case had a halogen, a precursor or a large ligand, or was on Mo or a silicide.", "A random 162 steps were searched again on PET-MAD alone, about three times as hard and from another seed. In rev-vdW-DF2 its top was over 0.1 eV lower (about 14% of a typical barrier) in 24, and that much higher in 11. Only 10 of the lower ones were converged saddles that lead to the products, and those were at most 0.5 eV lower.", "As a test of the program alone, VASP made r²SCAN+rVV10 single points on the same structures for 1099 steps of smaller fragments without spin. Its barriers differed from our DFT code's by a mean 0.004 eV (0.6% of their mean size), and by at most 0.03."], "outcome": "The top is a saddle that was converged on DFT's forces, with a negative curvature along its mode. DFT relaxations from its two sides gave the structures before and after it. Those could stop at 0.05 eV/Å, so either may be a shelf and no true minimum.", "top_above_the_reactants_eV": {"rev-vdW-DF2": 0.99, "r²SCAN+rVV10": 1.09, "optB88-vdW": 1.03, "RPBE": 1.01, "range": "0.10 eV, 10% of their mean size (0.10 eV without RPBE)"}, "reaction_energy_eV": {"rev-vdW-DF2": 0.46, "r²SCAN+rVV10": 0.51, "optB88-vdW": 0.55, "RPBE": 0.43, "range": "0.12 eV, 25% of their mean size (0.09 eV without RPBE)", "signs": "agree"}, "rates": {"about": "By transition-state theory, at kT/h over the highest in free energy of the top and the two sides, with no tunnelling, diffusion or count of equivalent paths. Where two fragments meet, a constant is per site, and is to be multiplied by both coverages. The adsorbate's atoms vibrate harmonically on a rigid slab, with imaginary modes and those under 50 cm⁻¹ raised to that, which understates the entropy of what is loosely bound.", "°C": [200, 300, 400], "forward": {"rev-vdW-DF2_zero_point_change_to_the_top_eV": -0.13, "rev-vdW-DF2_prefactor_over_the_top_at_300_°C_per_s": "2.0e+12", "log10_rate_constant_per_s": {"rev-vdW-DF2": [3.2, 4.8, 5.9], "r²SCAN+rVV10": [2.1, 3.9, 5.2], "optB88-vdW": [2.7, 4.4, 5.6], "RPBE": [3.0, 4.6, 5.8], "range": [1.1, 0.9, 0.7], "range_without_RPBE": [1.1, 0.9, 0.7]}}, "backward": {"rev-vdW-DF2_zero_point_change_to_the_top_eV": -0.06, "rev-vdW-DF2_prefactor_over_the_top_at_300_°C_per_s": "2.8e+12", "log10_rate_constant_per_s": {"rev-vdW-DF2": [7.5, 8.4, 9.0], "r²SCAN+rVV10": [6.9, 7.9, 8.5], "optB88-vdW": [8.1, 8.8, 9.4], "RPBE": [7.0, 7.9, 8.6], "range": [1.2, 0.9, 0.9], "range_without_RPBE": [1.2, 0.9, 0.9]}}}, "in_rev-vdW-DF2": {"apart": {"cyclo[C(O)CHCH2CHCHCHCHCH]*": "O to 2 Rh; C to 1 Rh (×7)", "O*": "O to 4 Rh", "OH*": "O to 2 Rh", "cyclo[C(O)CCH2CHCHCHCHCH]*": "O to 1 Rh; C to 1 Rh (×6); C to 2 Rh"}, "along_the_path": {"before": {"eV_against_the_top_on_the_structures_mesh": -0.94, "parting_C16–H17_Å": 1.1, "forming_H17–O18_Å": 2.31, "bonded": "O to 2 Rh (×2); C to 1 Rh (×7)"}, "top": {"eV_against_the_top_on_the_structures_mesh": 0.0, "parting_C16–H17_Å": 1.49, "forming_H17–O18_Å": 1.17, "bonded": "O to 2 Rh (×2); C to 1 Rh (×7)"}, "after": {"eV_against_the_top_on_the_structures_mesh": -0.38, "parting_C16–H17_Å": 2.95, "forming_H17–O18_Å": 0.98, "bonded": "O to 2 Rh (×2); C to 1 Rh (×6); C to 2 Rh"}}, "at_the_top": {"bonds_to_the_slab_Å": {"O1–Rh(s)": [2.11, 2.21], "C2–Rh(s)": [2.45], "C3–Rh(s)": [2.14], "C5–Rh(s)": [2.32], "C7–Rh(s)": [2.15], "C9–Rh(s)": [2.3], "C11–Rh(s)": [2.17], "C16–Rh(s)": [2.0], "O18–Rh(s)": [2.01, 2.01]}, "own_bonds_Å": {"O1–C2": 1.36, "C2–C3": 1.45, "C3–C5": 1.43, "C5–C7": 1.45, "C7–C9": 1.45, "C9–C11": 1.42, "C11–C13": 1.52, "C2–C16": 1.43, "C13–C16": 1.51, "H17–O18": 1.17}, "bader_charge_e": -1.16, "bader_charges_e": {"O1": -0.99, "C2": 0.52, "C3": -0.08, "C5": -0.07, "C7": -0.08, "C9": -0.08, "C11": -0.07, "C13": 0.06, "C16": -0.25, "O18": -0.87}, "work_function_eV": {"clean": 5.37, "with_it": 4.86}, "d_band_centre_of_the_bonded_atoms_when_clean_eV": -1.69, "largest_move_of_a_slab_atom_Å": 0.17, "wavenumbers_cm-1": "1262i 80 132 144 195 252 282 290 296 331 343 394 400 437 462 482 502 549 585 613 654 716 749 783 807 819 836 865 917 934 962 1033 1073 1110 1132 1184 1235 1256 1274 1297 1345 1356 1393 1401 1406 1424 1447 2877 2953 2992 3002 3016 3018 3029", "structure_Å": "O1 0.00 0.00 1.64; C2 1.33 0.07 1.92; C3 1.91 -1.23 2.23; H4 1.16 -1.95 2.59; C5 3.25 -1.71 2.23; H6 3.28 -2.77 2.51; C7 4.61 -1.18 2.16; H8 5.33 -1.92 2.54; C9 5.16 0.16 2.15; H10 6.24 0.15 2.31; C11 4.55 1.44 2.29; H12 5.26 2.22 2.60; C13 3.16 1.68 2.84; H14 3.09 2.76 3.07; H15 3.06 1.15 3.80; C16 1.97 1.35 1.96; H17 1.18 2.60 1.81; O18 0.93 3.70 1.52; Rh(s) -0.47 -1.49 0.07; Rh(s) -0.51 1.25 0.02; Rh(s) 2.27 1.25 -0.01; Rh(s) 2.26 -1.54 0.14; Rh(s) 4.96 -1.47 0.06; Rh(s) 4.94 1.29 0.16; Rh(s) -0.47 3.92 0.10; Rh(s) 2.30 3.97 0.07"}}, "notes": ["Whatever has over nine atoms other than H is in a wider cell than the rest. Each energy is taken against its own cell's clean slab."], "run_times": ["a search for a fragment's poses with the learned potential PET-MAD (142 atoms): 1,278 s on 16 vCPUs (AMD EPYC).", "a search for a step's saddles with the learned potential PET-MAD (143 atoms): 1,773 s on 16 vCPUs (AMD EPYC).", "rev-vdW-DF2 search for a saddle and its ends in our DFT code, with the learned potential PET-MAD choosing the steps (143 atoms): 2,987 s on 16 vCPUs (Intel Xeon).", "rev-vdW-DF2 relaxation of a slab in our DFT code (125 atoms): 209 s on 16 vCPUs (Intel Xeon).", "a run of our DFT code that needed more memory, 2 runs (125 to 143 atoms): 483 to 912 s each on 16 vCPUs (Intel Xeon).", "rev-vdW-DF2 single point on a slab in our DFT code, with a search for lower electronic states, 2 runs (125 to 143 atoms): 475 to 1,073 s each on 32 vCPUs (AMD EPYC, Intel Xeon).", "r²SCAN+rVV10 single point on a slab in our DFT code, with a search for lower electronic states, 2 runs (125 to 143 atoms): 489 to 561 s each on 16 vCPUs (AMD EPYC, Intel Xeon).", "optB88-vdW single point on a slab in our DFT code, with a search for lower electronic states, 2 runs (125 to 143 atoms): 151 to 264 s each on 16 vCPUs (AMD EPYC).", "RPBE single point on a slab in our DFT code, with a search for lower electronic states, 2 runs (125 to 143 atoms): 135 to 285 s each on 16 vCPUs (AMD EPYC, Intel Xeon).", "rev-vdW-DF2 single point on a slab in our DFT code, with a search for lower electronic states (125 atoms): 210 s on 16 vCPUs (Intel Xeon).", "searches for saddles and their ends with a learned potential, and not DFT (143 atoms): 14 s on one shared H100.", "rev-vdW-DF2 force constants of an adsorbate by finite differences in our DFT code, 3 runs (143 atoms): 2,226 to 4,572 s each on 16 vCPUs (Intel Xeon)."]}